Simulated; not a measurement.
{"material": "amorphous SiO₂/largely crystalline HfO₂ with an oxide layer of 50% Pb and 50% Sr", "family": "dipole layers between amorphous silica and largely crystalline hafnia", "design": {"dopant": "Sr", "codopant": "Pb", "share": 50}, "added_cations_1e14_per_cm2": {"Pb": 3.63, "Sr": 3.63}, "method": "Learned potentials made this structure. NEP89 quenched the two films, and PET-MAD relaxed them, and then, with every mass set to 25 u, melted the middle of the stack at 5000 K, held it at 3200 K for 4.5 ps, cooled it to 1400 K in 9 ps and then to 100 K, and relaxed it. r²SCAN at 500 eV (PAW, Γ point, dipole correction) then relaxed it for up to 12 steps, towards 0.12 eV/Å. Atoms tagged 0 stayed where the potentials put them, and those tagged 2 moved as one body. The undoped stacks' and crystalline oxides' values were calculated beforehand in the DFT code, with the same PAW files. A threshold shift is the vacuum step of a blank, which is the same stack with a layer of HfO₂, less this stack's.", "check_against_measurements": "This method missed its check: for six elements, differences between mean shifts were 0.32 V off, where 0.25 was allowed and predicting no change gives 0.44. That supports a large change's direction, and not its size. The other quantities are unchecked. No measured shift was compared for Pb. Measured with Sr alone, in other stacks: the most negative of five caps of unknown dose (Kirsch et al., Applied Physics Letters, 2008), whose shifts were 0.25 to 0.6 V in size (Sivasubramani et al., VLSI Symposium 2007).", "limits": "There is no silicon channel, gate metal or fixed charge, and the layer was put at the interface by hand. The potentials have no explicit long-range electrostatics. PET-MAD's energies favour large dipoles more than r²SCAN's do, so it probably exaggerates differences between layers. The slab's free faces can set its gap. The melt's height is fixed by an assumed volume for each oxide, which the added thickness mostly repeats.", "note": "This is one small glass. Its step scatters from glass to glass by 0.6 to 1.2 V, depending on the layer, so only the mean of many is a prediction. A state's shares are as the DFT code divides it among the atoms, and another division would give other shares.", "zero_of_the_shifts": "The blank only adds HfO₂ to HfO₂, which should shift nothing, yet its vacuum step lies 0.26 ± 0.05 V from that of the stack with no layer, for an unknown cause. So the zero of these shifts is unsure by about that much, and those from the blank were mostly more negative than the measured ones.", "threshold_shift_of_all_cells_V": {"mean": -1.064, "standard_error": 0.081, "cells": 126, "mean_from_the_stack_with_no_layer": -0.791}, "r2SCAN": {"vacuum_step_hafnia_less_silica_eV": -1.39, "slab_gap_eV": 3.291, "highest_filled_state_shares": {"Si": 0.03, "O": 0.77, "Hf": 0.01, "Sr": 0.0, "Pb": 0.2}, "lowest_empty_state_shares": {"Si": 0.0, "O": 0.47, "Hf": 0.52, "Sr": 0.0, "Pb": 0.0}, "threshold_shift_V": -0.15, "largest_force_left_eV_per_angstrom": 0.105, "dopants": {"Pb": {"effective_coordination_number": 3.56, "oxygen_bond_angstrom": 2.348, "share_of_its_oxygens_on_Si": 0.53, "share_of_its_oxygens_on_Hf": 0.6}, "Sr": {"effective_coordination_number": 5.51, "oxygen_bond_angstrom": 2.578, "share_of_its_oxygens_on_Si": 0.24, "share_of_its_oxygens_on_Hf": 0.88}}, "Si_O_Si_bridges": 42, "oxygens_on_one_Si": 12, "O_O_bonds": 0}, "structure_from_the_learned_potentials": {"cell_angstrom": [10.5, 10.5, 30.0], "elements": "Si O Si O O O O Si Si Si O Si Si O O O O O Si O O O Si Si O O Si O O Si Si O Si O O O O O Si O O Si O O O O O Si Si O O O O Si Si O O O O O O Si Si O O O O Si O Si O O O Hf Hf O Hf Hf O Hf Hf O O O O O O O O O Hf Hf Hf O O O O O O O Hf Hf Hf Hf O O O O Hf O O O Hf O O Hf O O O O O Hf O O O O O Hf O O O O Hf O Hf Hf Hf Hf O O O O O Hf O Sr O O Pb O O Pb Sr O Sr O Pb Pb O Sr", "tags": "1111100100001101100111010101011000010011100001010010110000011100101110112221112112112111112221111212111212121111121222121121221211121111121112211111111111111111", "positions_angstrom": [[7.104, 5.294, 9.815], [2.05, 10.26, 18.204], [1.596, 4.223, 10.713], [3.459, 1.278, 12.192], [7.161, 0.879, 9.641], [4.228, 0.771, 6.184], [3.615, 0.023, 8.538], [0.487, 6.707, 10.21], [8.544, 1.323, 6.3], [1.654, 8.799, 6.804], [7.317, 7.693, 6.281], [6.32, 3.353, 6.336], [8.244, 5.668, 12.59], [7.519, 3.688, 9.635], [10.498, 6.438, 8.725], [8.143, 5.846, 10.961], [10.294, 7.885, 11.035], [3.289, 8.769, 6.635], [4.272, 9.977, 7.153], [9.257, 6.822, 13.193], [0.794, 0.578, 12.399], [6.81, 6.05, 13.219], [1.027, 1.058, 6.015], [6.553, 2.38, 9.376], [3.034, 5.487, 8.201], [5.322, 2.232, 10.488], [7.544, 6.204, 6.924], [2.019, 7.114, 10.0], [8.376, 9.32, 8.164], [5.105, 1.076, 11.656], [9.084, 2.875, 13.932], [3.107, 3.1, 7.31], [0.102, 6.146, 7.145], [7.594, 2.522, 5.751], [7.888, 10.376, 5.884], [8.939, 1.578, 12.881], [9.104, 5.886, 6.617], [1.35, 9.315, 8.346], [1.936, 1.434, 11.667], [9.456, 0.189, 10.448], [0.467, 5.319, 11.085], [2.081, 4.222, 7.845], [1.308, 1.248, 7.621], [0.946, 4.78, 6.838], [2.177, 1.953, 5.237], [1.562, 3.013, 11.765], [8.712, 1.345, 7.944], [10.211, 8.03, 12.657], [7.343, 9.203, 6.884], [6.665, 4.953, 6.343], [5.771, 1.405, 13.079], [1.139, 9.95, 5.757], [5.354, 10.03, 11.326], [3.373, 6.24, 9.607], [8.544, 0.18, 9.068], [5.803, 9.532, 7.276], [6.145, 2.661, 7.814], [0.892, 7.412, 6.496], [7.179, 6.339, 8.502], [0.035, 2.963, 14.654], [1.368, 3.691, 9.207], [9.699, 0.373, 12.097], [2.012, 0.276, 8.732], [4.918, 3.121, 5.499], [3.057, 4.978, 10.724], [10.025, 1.533, 5.655], [1.827, 0.924, 10.149], [2.377, 8.845, 17.372], [5.598, 5.206, 10.325], [3.613, 2.255, 6.01], [4.435, 7.391, 9.811], [1.134, 7.971, 13.388], [2.017, 9.662, 22.914], [9.023, 7.99, 24.044], [0.284, 5.554, 22.436], [5.347, 9.845, 19.151], [9.014, 2.614, 21.823], [9.876, 3.596, 16.605], [9.033, 4.564, 22.942], [5.263, 8.041, 20.282], [7.177, 0.34, 19.731], [7.274, 6.745, 24.172], [5.65, 1.783, 19.878], [7.388, 8.939, 20.487], [5.521, 1.598, 23.619], [8.392, 4.103, 17.927], [2.445, 1.236, 15.276], [7.294, 3.636, 21.387], [5.623, 0.366, 15.87], [7.429, 6.138, 20.462], [3.764, 0.263, 23.451], [7.265, 0.262, 23.463], [5.521, 7.999, 24.038], [6.614, 7.974, 15.74], [3.776, 3.692, 21.33], [3.805, 1.181, 21.637], [3.256, 6.275, 15.593], [3.776, 9.185, 24.754], [0.119, 9.141, 20.002], [9.024, 1.594, 23.635], [0.275, 0.711, 19.515], [4.357, 1.13, 14.569], [5.94, 9.246, 17.053], [3.784, 5.557, 22.435], [5.826, 7.36, 18.54], [2.023, 1.598, 23.617], [8.953, 1.466, 19.903], [2.012, 7.091, 22.238], [7.271, 5.661, 18.51], [5.722, 4.847, 17.583], [1.983, 1.766, 19.871], [3.708, 6.502, 20.451], [2.02, 2.673, 21.832], [5.534, 4.571, 22.932], [3.905, 8.838, 16.862], [0.263, 0.26, 23.462], [5.514, 7.09, 22.232], [3.773, 6.743, 24.175], [8.208, 2.937, 15.328], [0.269, 9.18, 24.763], [4.106, 7.157, 13.023], [2.859, 7.98, 14.526], [7.263, 9.183, 24.763], [8.721, 7.123, 18.339], [2.033, 4.568, 22.933], [0.274, 6.739, 24.181], [7.261, 1.141, 21.713], [7.289, 5.555, 22.434], [0.264, 3.638, 21.377], [3.942, 9.589, 14.091], [1.672, 3.708, 16.887], [5.522, 9.663, 22.902], [3.845, 0.691, 19.605], [3.898, 1.771, 17.916], [2.102, 1.746, 17.08], [9.052, 7.709, 20.229], [5.543, 2.668, 21.83], [2.02, 7.994, 24.043], [2.101, 7.574, 18.381], [10.152, 5.44, 16.113], [0.291, 1.101, 21.631], [9.026, 7.087, 22.236], [9.017, 9.658, 22.917], [1.888, 7.863, 20.348], [3.432, 9.163, 20.467], [6.316, 2.488, 17.011], [8.726, 4.176, 12.997], [1.468, 8.617, 16.063], [3.455, 8.758, 11.3], [0.118, 1.697, 17.712], [7.473, 10.452, 17.828], [9.653, 7.519, 16.141], [6.241, 8.738, 13.382], [9.337, 9.437, 12.818], [3.353, 5.421, 18.026], [0.269, 6.476, 20.53], [4.858, 4.938, 12.317], [2.334, 4.178, 14.721], [4.473, 3.121, 15.134], [5.6, 5.71, 15.327]]}, "structure_after_r2SCAN": {"cell_angstrom": [10.5, 10.5, 30.0], "elements": "Si O Si O O O O Si Si Si O Si Si O O O O O Si O O O Si Si O O Si O O Si Si O Si O O O O O Si O O Si O O O O O Si Si O O O O Si Si O O O O O O Si Si O O O O Si O Si O O O Hf Hf O Hf Hf O Hf Hf O O O O O O O O O Hf Hf Hf O O O O O O O Hf Hf Hf Hf O O O O Hf O O O Hf O O Hf O O O O O Hf O O O O O Hf O O O O Hf O Hf Hf Hf Hf O O O O O Hf O Sr O O Pb O O Pb Sr O Sr O Pb Pb O Sr", "tags": "1111100100001101100111010101011000010011100001010010110000011100101110112221112112112111112221111212111212121111121222121121221211121111121112211111111111111111", "positions_angstrom": [[7.094, 5.303, 9.803], [1.888, 10.296, 18.065], [1.588, 4.242, 10.702], [3.452, 1.297, 12.167], [7.168, 0.888, 9.644], [4.228, 0.771, 6.184], [3.615, 0.023, 8.538], [0.481, 6.724, 10.202], [8.544, 1.323, 6.3], [1.654, 8.799, 6.804], [7.317, 7.693, 6.281], [6.32, 3.353, 6.336], [8.201, 5.719, 12.554], [7.515, 3.701, 9.633], [10.498, 6.438, 8.725], [8.128, 5.885, 10.932], [10.249, 7.907, 10.983], [3.289, 8.769, 6.635], [4.272, 9.977, 7.153], [9.225, 6.862, 13.158], [0.78, 0.607, 12.391], [6.774, 6.12, 13.177], [1.027, 1.058, 6.015], [6.555, 2.39, 9.376], [3.034, 5.487, 8.201], [5.323, 2.252, 10.485], [7.544, 6.204, 6.924], [2.013, 7.127, 9.994], [8.376, 9.32, 8.164], [5.099, 1.097, 11.645], [9.008, 2.922, 13.877], [3.107, 3.1, 7.31], [0.102, 6.146, 7.145], [7.594, 2.522, 5.751], [7.888, 10.376, 5.884], [8.913, 1.614, 12.839], [9.104, 5.886, 6.617], [1.35, 9.315, 8.346], [1.927, 1.451, 11.651], [9.467, 0.203, 10.434], [0.467, 5.342, 11.087], [2.081, 4.222, 7.845], [1.308, 1.248, 7.621], [0.946, 4.78, 6.838], [2.177, 1.953, 5.237], [1.56, 3.03, 11.753], [8.712, 1.345, 7.944], [10.178, 8.059, 12.601], [7.343, 9.203, 6.884], [6.665, 4.953, 6.343], [5.758, 1.398, 13.078], [1.139, 9.95, 5.757], [5.348, 10.055, 11.298], [3.367, 6.255, 9.591], [8.544, 0.18, 9.068], [5.803, 9.532, 7.276], [6.145, 2.661, 7.814], [0.892, 7.412, 6.496], [7.179, 6.339, 8.502], [-0.045, 3.05, 14.601], [1.362, 3.697, 9.204], [9.689, 0.406, 12.08], [2.012, 0.276, 8.732], [4.918, 3.121, 5.499], [3.048, 4.994, 10.71], [10.025, 1.533, 5.655], [1.819, 0.95, 10.136], [2.261, 8.875, 17.264], [5.586, 5.225, 10.306], [3.613, 2.255, 6.01], [4.427, 7.412, 9.751], [1.114, 7.985, 13.292], [1.849, 9.702, 22.808], [8.855, 8.03, 23.939], [0.116, 5.594, 22.33], [5.204, 9.893, 19.082], [8.849, 2.659, 21.721], [9.771, 3.679, 16.534], [8.865, 4.604, 22.836], [5.092, 8.082, 20.19], [7.022, 0.359, 19.669], [7.106, 6.785, 24.067], [5.494, 1.825, 19.775], [7.228, 8.972, 20.44], [5.354, 1.638, 23.513], [8.281, 4.12, 17.882], [2.369, 1.329, 15.157], [7.125, 3.678, 21.287], [5.532, 0.385, 15.882], [7.298, 6.164, 20.369], [3.596, 0.303, 23.346], [7.098, 0.302, 23.357], [5.353, 8.039, 23.932], [6.554, 7.973, 15.7], [3.606, 3.736, 21.226], [3.64, 1.226, 21.535], [3.261, 6.278, 15.476], [3.608, 9.225, 24.649], [-0.042, 9.188, 19.903], [8.856, 1.634, 23.529], [0.109, 0.76, 19.403], [4.316, 1.141, 14.537], [5.85, 9.238, 17.009], [3.616, 5.597, 22.329], [5.7, 7.403, 18.474], [1.855, 1.638, 23.511], [8.79, 1.508, 19.818], [1.844, 7.131, 22.132], [7.176, 5.687, 18.432], [5.614, 4.868, 17.545], [1.819, 1.8, 19.769], [3.543, 6.548, 20.347], [1.851, 2.711, 21.728], [5.366, 4.611, 22.826], [3.808, 8.847, 16.824], [0.095, 0.3, 23.356], [5.346, 7.13, 22.126], [3.606, 6.783, 24.07], [8.115, 2.982, 15.261], [0.101, 9.22, 24.657], [4.052, 7.2, 12.896], [2.825, 7.981, 14.433], [7.095, 9.223, 24.657], [8.576, 7.185, 18.251], [1.865, 4.608, 22.827], [0.106, 6.779, 24.076], [7.09, 1.194, 21.62], [7.121, 5.595, 22.328], [0.098, 3.682, 21.27], [3.914, 9.595, 14.063], [1.551, 3.767, 16.792], [5.355, 9.703, 22.797], [3.689, 0.744, 19.502], [3.729, 1.821, 17.82], [1.954, 1.785, 16.964], [8.907, 7.768, 20.138], [5.376, 2.712, 21.73], [1.852, 8.034, 23.937], [1.946, 7.612, 18.271], [9.922, 5.542, 16.063], [0.128, 1.146, 21.527], [8.859, 7.127, 22.131], [8.849, 9.698, 22.811], [1.729, 7.899, 20.235], [3.255, 9.214, 20.364], [6.223, 2.508, 16.993], [8.642, 4.215, 12.944], [1.4, 8.644, 15.923], [3.438, 8.805, 11.201], [-0.03, 1.768, 17.617], [7.397, 10.406, 17.798], [9.518, 7.641, 16.076], [6.211, 8.738, 13.317], [9.317, 9.466, 12.789], [3.252, 5.466, 17.909], [0.105, 6.519, 20.431], [4.827, 4.987, 12.288], [2.306, 4.151, 14.624], [4.462, 3.131, 15.102], [5.6, 5.662, 15.275]]}, "run_times": ["melt and quench of 2 cells with the learned potential PET-MAD, 64 runs (160 atoms): 3,573 to 6,079 s each on 4 vCPUs (AMD EPYC, Intel Xeon).", "r²SCAN relaxation, 128 runs (160 atoms): 104 to 586 s each on 16 vCPUs (AMD EPYC, Intel Xeon).", "HSE06 single point, 4 runs (160 atoms): 405 to 635 s each on 16 vCPUs (AMD EPYC)."]}